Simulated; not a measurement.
{"formula": "V(SO4)2", "space_group": "P1", "property": "magnetic ground state among collinear orders", "method": {"name": "r²SCAN+U (U = 1 eV on V)", "program": "dft", "known_error": "On oxides and halides with a U in our tests, it told rightly whether a magnet has a net moment or is an antiferromagnet in 158 of 184, missed measured ordered moments by 0.3 μB on average, and gave an order to 10 of 11 that really have none. Its competing phases and elements may have used any of our builds. Put on one zero, their energies agreed within 0.13 meV per atom in nine of ten, but about one magnetic run in fifty ended in another state."}, "notes": ["The moments are spins alone, and a site's is that within a sphere whose radius is about 0.4 of its atom's shortest bond.", "A label such as V1 counts that element's sites, in the structure's order.", "A U can give moments to a compound with one d electron that really has none, as it does the metal SrVO₃, and VO₂, whose ions really pair.", "With a U, an order of the d orbitals can distort a crystal far more than it really does."], "caution": "Some of these results are doubtful; see the notes after them.", "values": {"magnetic_order": "ferromagnetic", "kind_of_order_is_decided_in_this_method": true, "net_moment_μB_per_formula_unit": 1.0, "magnetisation_T": 0.083, "site_moments_μB": {"V1": 0.85, "V2": 0.82, "V3": 0.86, "O4": -0.05, "O10": -0.04}, "list_of_orders": [{"order": "parallel spins", "energy_meV_per_magnetic_atom": 0}, {"order": "spins opposed in none of the V1–V2 pairs at 4.48 Å, none of the V2–V3 pairs at 4.68 Å, none at 4.81 Å, all of the V1–V2 pairs at 5.48 Å and all at 5.53 Å", "energy_meV_per_magnetic_atom": 1.3}, {"order": "spins opposed in none of the V1–V2 pairs at 4.48 Å, half of the V2–V3 pairs at 4.68 Å, none at 4.81 Å, all of the V1–V2 pairs at 5.48 Å and none at 5.53 Å", "energy_meV_per_magnetic_atom": 1.5}, {"order": "spins opposed in all of the V1–V2 pairs at 4.48 Å, none of the V2–V3 pairs at 4.68 Å, none at 4.81 Å, none of the V1–V2 pairs at 5.48 Å and none at 5.53 Å", "energy_meV_per_magnetic_atom": 3.0}]}, "structure": {"cell": {"a": 8.059, "b": 8.117, "c": 8.723, "alpha": 63.12, "beta": 62.57, "gamma": 60.45}, "sites": [["V", "1a", 0, 0, 0], ["V", "1a", 0.1971, 0.2179, 0.3953], ["V", "1a", 0.5061, 0.5152, 0.4827], ["S", "1a", 0.108, 0.8209, 0.6798], ["S", "1a", 0.3127, 0.6162, 0.186], ["S", "1a", 0.4012, 0.121, 0.686], ["S", "1a", 0.5992, 0.9053, 0.177], ["S", "1a", 0.8084, 0.4125, 0.6849], ["S", "1a", 0.8827, 0.3309, 0.1823], ["O", "1a", 0.0044, 0.3986, 0.5365], ["O", "1a", 0.0219, 0.3158, 0.2617], ["O", "1a", 0.0606, 0.0253, 0.5564], ["O", "1a", 0.0702, 0.8485, 0.8599], ["O", "1a", 0.1063, 0.7553, 0.1758], ["O", "1a", 0.2498, 0.0648, 0.858], ["O", "1a", 0.3196, 0.4112, 0.2318], ["O", "1a", 0.3213, 0.631, 0.3492], ["O", "1a", 0.3296, 0.7113, 0.6208], ["O", "1a", 0.3533, 0.108, 0.5409], ["O", "1a", 0.3553, 0.3364, 0.648], ["O", "1a", 0.3916, 0.0272, 0.2631], ["O", "1a", 0.4684, 0.6554, 0.0272], ["O", "1a", 0.6031, 0.0012, 0.6755], ["O", "1a", 0.6211, 0.9084, 0.0054], ["O", "1a", 0.6388, 0.699, 0.3101], ["O", "1a", 0.6802, 0.38, 0.6224], ["O", "1a", 0.6858, 0.339, 0.3286], ["O", "1a", 0.7121, 0.5986, 0.7162], ["O", "1a", 0.7426, 0.975, 0.1716], ["O", "1a", 0.8455, 0.2386, 0.8454], ["O", "1a", 0.8728, 0.49, 0.0226], ["O", "1a", 0.9626, 0.1341, 0.1516], ["O", "1a", 0.9904, 0.7234, 0.7039]], "relaxed_in": "r²SCAN+U (U = 1 eV on V)", "starting_structure": "a calculated one from the Materials Project"}, "ground_state": {"method": "r²SCAN+U", "program": "dft", "energy_above_hull_meV_per_atom": 27}, "notes_on_the_results": {"notes": ["By their coarse meshes of k-points, the list's energies can be several meV off.", "The crystal's relaxation began in space group R3 with 33 atoms in the primitive cell, and didn't keep that symmetry.", "The crystal lies 27 meV per atom above another structure of this formula, one from the Materials Project in space group Pbca.", "This is the lowest state found from 33 collinear starts. The list's distances and energies, per V, are from rougher runs with fewer k-points, on the structure relaxed from parallel spins. With the full k-points, and relaxed only where that promised a gain, the best other state lies 1.3 meV per V higher. The list leaves out further states, from +1.6 up.", "The electrons with a U may settle in several states, and this is the lowest that a search found in this cell. The orbitals with a U have less symmetry than the starting structure, and the atoms were free to follow. A run that starts from free atoms' orbitals, with high parallel spins, ends instead in another insulating state. That lies 10 meV per atom above the lowest state that a search of the orbitals finds, with both on a starting guess that a learned potential had relaxed and DFT hadn't."]}}